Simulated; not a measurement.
{"formula": "TaTeSe", "space_group": "P3m1", "property": "relaxed structure and formation energy", "method": {"name": "r²SCAN+rVV10", "program": "dft", "known_error": "On layered crystals in our tests, it missed measured formation enthalpies by 0.08 eV per atom and volumes by 1.9% on average. Its competing phases and elements may have used any of our builds. Put on one zero, their energies agreed within 0.13 meV per atom in nine of ten, but about one magnetic run in fifty ended in another state."}, "notes": ["A learned potential took the relaxation's first steps, and DFT finished it. No distortion of lower symmetry was looked for, except any that an order of spins or orbitals brings, so the crystal may be unstable against one.", "The values with spin–orbit coupling rest on a further run, with no atom moved. All the others leave it out.", "The hull is built from a list of measured and predicted phases of these elements, in the same method. Most of those were relaxed by a learned potential and then loosely by DFT, which in a few left the potential's cell as it was.", "In our tests the cohesive energies of 22 transition metals missed by 0.4 eV per atom on average, and a compound carries its elements' errors in proportion.", "The states at the Fermi level are averaged over about 0.1 eV.", "The formation energy is relative to bcc Ta, trigonal Te and trigonal Se.", "Our list of phases has no other structure of this formula, so none was compared."], "structure": {"cell": {"a": 3.589, "c": 6.614}, "sites": [["Ta", "1a", 0, 0, 0], ["Te", "1b", "1/3", "2/3", 0.282], ["Se", "1c", "2/3", "1/3", 0.7632]], "relaxed_in": "r²SCAN+rVV10", "before_relaxation": {"source": "a calculated one from the Alexandria database", "space_group": "P3m1", "cell": {"a": 3.586, "c": 6.982}, "sites": [["Ta", "1a", 0, 0, 0], ["Te", "1b", "1/3", "2/3", 0.2722], ["Se", "1c", "2/3", "1/3", 0.771]]}}, "values": {"formation_energy_eV_per_atom": -0.633, "energy_above_hull_meV_per_atom": 50, "cohesive_energy_eV_per_atom": 5.15, "band_gap_eV": 0.0, "states_at_fermi_level_per_eV_per_atom": 0.63, "unenhanced_sommerfeld_coefficient_mJ_per_K2_per_mol_of_atoms": 1.48, "density_g_per_cm3": 8.72, "volume_Å3_per_atom": 24.6, "magnetic_order": "none", "formation_energy_with_spin_orbit_eV_per_atom": -0.628, "band_gap_with_spin_orbit_eV": 0.0, "states_at_fermi_level_with_spin_orbit_per_eV_per_atom": 0.63, "dimensions_of_bonding": 2, "is_polar": true, "nearest_neighbours_Å": {"Ta–Se": 2.6, "Ta–Te": 2.79}, "neighbours": {"Ta": "3 Se at 2.60 Å, 3 Te at 2.79 Å and 6 Ta at 3.59 Å [TaSe₃Te₃ octahedron, angles 80 to 96°]", "Te": "3 Ta at 2.79 Å", "Se": "3 Ta at 2.60 Å"}, "lowest_mixture_of_other_formulas": [{"formula": "Ta3Te4Se2", "space_group": "Cm", "share_of_atoms": 0.75, "formation_energy_eV_per_atom": -0.598, "structure_is_from": "our own calculations"}, {"formula": "TaSe2", "space_group": "P6_3/mmc", "share_of_atoms": 0.25, "formation_energy_eV_per_atom": -0.938, "structure_is_from": "the Materials Project"}], "energy_above_that_mixture_meV_per_atom": 50}, "notes_on_the_results": {"notes": ["Through its 3 Te and 3 Se, Ta shares edges with 6 Ta.", "The strongest bonds, judged by their lengths, form layers, and the shortest contact between those is Te–Se at 3.80 Å.", "No lower state came from starting with parallel or opposed spins. The first, coarse run had moments, which died in the relaxation."]}, "run_times": {"relaxation_and_ground_state": ["The learned potential PET-MAD, first guess at the structure, which DFT may not use (3 atoms): 14 s on 4 vCPUs (AMD EPYC).", "r²SCAN+rVV10 single point, 6 runs: from 6 s (3 atoms, 576 k-points, light settings) to 14 s (6 atoms, 288 k-points, spin-polarised, light settings) on 4 vCPUs (AMD EPYC), summing to 62 s.", "r²SCAN+rVV10 single point, 2 runs (6 atoms, 288 k-points, spin-polarised, light settings): 5 to 7 s each on 16 vCPUs (AMD EPYC).", "r²SCAN+rVV10 relaxation, 3 runs (3 atoms): from 12 s (576 k-points, spin-polarised, 8 steps) to 18 s (3,610 k-points, 7 steps) on 16 vCPUs (AMD EPYC), summing to 46 s.", "r²SCAN+rVV10 single point with band energies (3 atoms, 726 k-points, bands at 330 k-points): 15 s on 4 vCPUs (AMD EPYC).", "r²SCAN+rVV10 single point with density of states (3 atoms, 2,304 k-points): 19 s on 4 vCPUs (AMD EPYC).", "r²SCAN+rVV10+SOC single point with density of states (3 atoms, 2,304 k-points): 23 s on 16 vCPUs (AMD EPYC).", "Together these used 29 vCPU-minutes."]}}